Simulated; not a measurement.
{"formula": "Ce2GaNbN5", "space_group": "Cmc2_1", "property": "relaxed structure and formation energy", "method": {"name": "r²SCAN", "program": "dft", "known_error": "On compounds other than oxides and halides in our tests, it missed measured formation enthalpies by 0.06 eV per atom and volumes by 1.6% on average. Its competing phases and elements may have used any of our builds. Put on one zero, their energies agreed within 0.13 meV per atom in nine of ten, but about one magnetic run in fifty ended in another state."}, "notes": ["A learned potential took the relaxation's first steps, and DFT finished it. No distortion of lower symmetry was looked for, except any that an order of spins or orbitals brings, so the crystal may be unstable against one.", "The hull is built from a list of measured and predicted phases of these elements, in the same method. Most of those were relaxed by a learned potential and then loosely by DFT, which in a few left the potential's cell as it was.", "In our tests the cohesive energies of 22 transition metals missed by 0.4 eV per atom on average, and a compound carries its elements' errors in proportion.", "A label such as Ce1 counts that element's sites, in the structure's order.", "The formation energy is relative to fcc Ce, α-Ga, bcc Nb and N₂ molecules.", "Our list of phases has no other structure of this formula, so none was compared.", "r²SCAN leaves the 4f electron of trivalent Ce at the Fermi level, which can make an insulator a metal. A partly filled 4f shell has several states in r²SCAN, and a calculation can end in one that is up to 0.1 eV per atom above the lowest.", "The moment on Ce is the spin alone, without the orbital moment, which opposes the spin and is usually larger."], "caution": "Some of these results are doubtful; see the notes after them.", "values": {"formation_energy_eV_per_atom": -1.271, "energy_above_hull_meV_per_atom": 71, "cohesive_energy_eV_per_atom": 5.84, "band_gap_eV": 0.0, "states_at_fermi_level_per_eV_per_atom": 0.34, "unenhanced_sommerfeld_coefficient_mJ_per_K2_per_mol_of_atoms": 0.81, "density_g_per_cm3": 7.5, "volume_Å3_per_atom": 12.61, "magnetic_order": "antiferromagnetic", "kind_of_order_is_decided_in_this_method": false, "net_moment_μB_per_formula_unit": 0.0, "dimensions_of_bonding": 3, "is_polar": true, "nearest_neighbours_Å": {"Ga–N": 1.9, "Nb–N": 1.97, "Ce–N": 2.35}, "neighbours": {"Ce1": "8 N at 2.35 to 2.90 Å, 5 Ce (2 at 3.27, 1 at 3.51 and 2 at 3.87 Å), 3 Nb (1 at 3.33 and 2 at 3.44 Å) and 4 Ga (2 at 3.34 and 2 at 3.54 Å) [1 more N at 3.59 Å]", "Ce2": "8 N at 2.40 to 2.80 Å, 3 Nb (1 at 3.10 and 2 at 3.44 Å), 2 Ga at 3.23 Å and 5 Ce (2 at 3.27, 1 at 3.51 and 2 at 3.87 Å)", "Ga": "4 N (2 at 1.90, 1 at 1.96 and 1 at 2.07 Å), 4 Ce (2 at 3.23 and 2 at 3.34 Å), 2 Ga at 3.27 Å and 2 Nb at 3.27 Å [GaN₄ tetrahedron, angles 92 to 119°]", "Nb": "6 N at 1.97 to 2.22 Å, 6 Ce (1 at 3.10, 1 at 3.33 and 4 at 3.44 Å), 2 Nb at 3.27 Å and 2 Ga at 3.27 Å [NbN₆ octahedron, uneven bonds, angles 81 to 98°]", "N1": "2 Ga at 1.90 Å (119° apart), 1 Nb at 2.22 Å and 2 Ce at 2.59 and 2.90 Å", "N2 and N3": "2 Nb at 2.16 to 2.18 Å and 3 Ce at 2.35 to 2.58 Å", "N4": "1 Nb at 1.97 Å, 1 Ga at 2.07 Å (Nb–N–Ga 170°) and 4 Ce (2 at 2.60 and 2 at 2.80 Å)", "N5": "1 Ga at 1.96 Å and 4 Ce (2 at 2.40 and 2 at 2.47 Å)"}, "lowest_mixture_of_other_formulas": [{"formula": "CeNbN3", "space_group": "Pnma", "share_of_atoms": 0.556, "formation_energy_eV_per_atom": -1.474, "structure_is_from": "our own calculations"}, {"formula": "CeN", "space_group": "Fm-3m", "share_of_atoms": 0.222, "formation_energy_eV_per_atom": -1.7, "structure_is_from": "the Materials Project"}, {"formula": "GaN", "space_group": "P6_3mc", "share_of_atoms": 0.222, "formation_energy_eV_per_atom": -0.653, "structure_is_from": "the Materials Project"}], "energy_above_that_mixture_meV_per_atom": 71}, "structure": {"cell": {"a": 3.267, "b": 13.656, "c": 10.175}, "sites": [["Ce", "4a", 0, 0.1185, 0], ["Ce", "4a", 0, 0.1314, 0.4203], ["Ga", "4a", 0, 0.4877, 0.2264], ["Nb", "4a", 0, 0.2187, 0.7017], ["N", "4a", 0, 0.0596, 0.6558], ["N", "4a", 0, 0.2846, 0.0598], ["N", "4a", 0, 0.2971, 0.3392], ["N", "4a", 0, 0.3626, 0.6966], ["N", "4a", 0, 0.4974, 0.9178]], "relaxed_in": "r²SCAN", "before_relaxation": {"source": "a calculated one from the Alexandria database", "space_group": "Cmc2_1", "cell": {"a": 3.288, "b": 13.728, "c": 10.178}, "sites": [["Ce", "4a", 0, 0.1195, 0], ["Ce", "4a", 0, 0.1315, 0.4206], ["Ga", "4a", 0, 0.487, 0.2266], ["Nb", "4a", 0, 0.2186, 0.7024], ["N", "4a", 0, 0.0592, 0.6542], ["N", "4a", 0, 0.285, 0.0578], ["N", "4a", 0, 0.2986, 0.3412], ["N", "4a", 0, 0.3633, 0.6967], ["N", "4a", 0, 0.4987, 0.92]]}}, "notes_on_the_results": {"notes": ["The states at the Fermi level are averaged over about 0.1 eV. Its bands overlap so little that this average may be what gives it most of them, so they and the Sommerfeld coefficient are only rough.", "Through its 8 N, Ce1 shares faces with 3 Ce, edges with 3 Ce, 2 Ga and 3 Nb, and corners with 4 Ce, 2 Ga and 3 Nb. Through its 8 N, Ce2 shares faces with 3 Ce and 1 Nb, edges with 3 Ce, 2 Ga and 2 Nb, and corners with 4 Ce, 2 Ga and 2 Nb. Through its 4 N, Ga shares edges with 4 Ce, and corners with 4 Ce, 2 Ga (Ga–N–Ga 119°) and 3 Nb. Through its 6 N, Nb shares a face with 1 Ce, edges with 5 Ce and 2 Nb, and corners with 5 Ce and 3 Ga.", "The magnetic order is undecided, since the lowest states are too close to rank with confidence. DFT often gives a metal weak moments that the real one lacks, so this one's may not be real.", "The pattern of the opposed spins is in doubt, since the order that was lowest in rougher runs seems to lack a change of structure by which the ground state gained.", "Any gap is under 0.05 eV, as the valence and conduction bands touch or nearly do. They are at most 0.01 eV apart."]}, "run_times": {"relaxation_and_ground_state": ["The learned potential PET-MAD, first guess at the structure, which DFT may not use (18 atoms): 15 s on 4 vCPUs (AMD EPYC).", "r²SCAN single point, 2 runs (18 atoms): 42 s (180 k-points, light settings) and 49 s (81 k-points, spin-polarised) on 4 vCPUs (Intel Xeon).", "r²SCAN single point, 20 runs: from 14 s (18 atoms, 180 k-points, spin-polarised, light settings) to 5.7 min (72 atoms, 48 k-points, spin-polarised, light settings) on 16 vCPUs, summing to 36 min.", "r²SCAN relaxation, 6 runs: from 48 s (18 atoms, 180 k-points, spin-polarised, 6 steps) to 18 min (72 atoms, 120 k-points, spin-polarised, 5 steps) on 16 vCPUs (Intel Xeon), summing to 33 min.", "r²SCAN single point (36 atoms, 80 k-points, spin-polarised, light settings): 12 min on 16 vCPUs (Intel Xeon).", "r²SCAN single point with band energies (72 atoms, 120 k-points, bands at 116 k-points, spin-polarised): 23 min on 16 vCPUs (Intel Xeon).", "Together these used 28 vCPU-hours."]}}